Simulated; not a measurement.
{"formula": "Ba(PF6)2", "space_group": "P-4m2", "property": "effective masses", "method": {"name": "r²SCAN+rVV10 without spin–orbit coupling or phonons, as the bare bands' conductivity masses, averaged over each edge's carriers at 300 K", "program": "The DFT code and BoltzTraP2 26.3.1", "known_error": "We have no test on bands as narrow as its holes', whose masses depend strongly on the functional, and whose real carriers often hop as small polarons, while in our tests the electrons' masses of 12 semiconductors were 8% off HSE06's."}, "notes": ["A carrier's mass is the harmonic mean over directions.", "The distance to the next band is the least at one k-point, among the states within 0.1 eV of the edge.", "The remaining notes are on the crystal's structure and ground state.", "The gap of a halide in r²SCAN+rVV10 is typically 25 to 35% too narrow, by our tests."], "caution": "The crystal's structure or ground state is in some doubt; see the notes after the results.", "structure": {"cell": {"a": 5.858, "c": 6.434}, "sites": [["Ba", "1a", 0, 0, 0], ["P", "2g", 0, 0.5, 0.2886], ["F", "2g", 0, 0.5, 0.0287], ["F", "2g", 0, 0.5, 0.5317], ["F", "8l", 0.1943, 0.3035, 0.278]], "relaxed_in": "r²SCAN+rVV10", "starting_structure": "a calculated one, made by putting other elements into a structure from the Materials Project or the Crystallography Open Database and relaxing it with the learned potential PET-OMat"}, "values": {"electron_mass_mₑ": 0.65, "electron_masses_by_direction_mₑ": {"in the ab plane": 0.67, "along c": 0.61}, "electron_density_of_states_mass_mₑ": 0.64, "effective_density_of_conduction_states_at_300_K_per_cm3": 1.3e+19, "conduction_bottom_at": "Γ", "distance_to_the_next_conduction_band_eV": 0.82, "hole_mass_mₑ": 13, "hole_masses_by_direction_mₑ": {"in the ab plane": 15, "along c": 10}, "hole_density_of_states_mass_mₑ": 19, "effective_density_of_valence_states_at_300_K_per_cm3": 2e+21, "valence_top_at": "M", "distance_to_the_next_valence_band_eV": 0.0}, "ground_state": {"method": "r²SCAN+rVV10", "program": "dft", "energy_above_hull_meV_per_atom": 17, "magnetic_order": "none"}, "notes_on_the_results": {"notes": ["The valence band comes within 0.02 eV of its top at Γ too.", "The remaining notes are on the crystal's structure and ground state.", "The crystal's relaxation moved far from the starting structure.", "The crystal lies 17 meV per atom above another structure of this formula, one built by analogy with a form of BaSb₂F₁₂, in space group P1."]}, "run_times": {"this_property": ["r²SCAN+rVV10 single point with band energies (15 atoms, 48 k-points, bands at 36 k-points): 12 s on 4 vCPUs (AMD EPYC).", "r²SCAN+rVV10 single point with band energies, 4 runs (15 atoms, 48 k-points): from 9 s (bands at 54 k-points) to 28 s (bands at 320 k-points) on 16 vCPUs (AMD EPYC), summing to 63 s.", "BoltzTraP2, band interpolation and Boltzmann transport (15 atoms, 7 bands, 213 irreducible k-points): 5 s on 4 vCPUs (AMD EPYC).", "Together these used 18 vCPU-minutes."]}}